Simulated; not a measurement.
{"formula": "KYGa2I6", "space_group": "R3", "property": "Bader charges", "method": {"name": "r²SCAN+rVV10, with Bader's analysis of the density", "program": "our DFT code", "known_error": "In our tests on over 100 crystals, our DFT code's and VASP's mean charges of an element differed by 0.01 e in the median, and by about 0.3 e at most, in perchlorates, where our DFT code's match a calculation with all the electrons."}, "notes": ["A Bader charge is not an oxidation state: in a salt it's usually smaller, and in an alloy it also counts how the atoms share the space.", "Our own script averages the atoms' charges, and gives any maximum of the density on a bond between two like atoms of a non-metal or metalloid to those atoms.", "The values leave out spin–orbit coupling.", "The remaining notes are on the crystal's structure and ground state.", "The gap of a halide in r²SCAN+rVV10 is typically 25 to 35% too narrow, by our tests."], "values": {"mean_charges_e": {"K": 0.84, "Y": 1.97, "Ga": 0.56, "I": -0.66}, "mean_basin_volumes_Å3": {"K": 22.9, "Y": 16.1, "Ga": 24.4, "I": 53.0}}, "structure": {"cell": {"a": 8.061, "c": 22.074}, "sites": [["K", "3a", 0, 0, 0], ["Y", "3a", 0, 0, 0.492], ["Ga", "3a", 0, 0, 0.3072], ["Ga", "3a", 0, 0, 0.8171], ["I", "9b", 0.005, 0.3152, 0.5667], ["I", "9b", 0.0312, 0.7175, 0.407]], "relaxed_in": "r²SCAN+rVV10", "starting_structure": "a calculated one from the Alexandria database"}, "ground_state": {"method": "r²SCAN+rVV10", "program": "our DFT code", "energy_above_hull_meV_per_atom": 100, "magnetic_order": "none"}, "notes_on_the_results": {"notes": ["The basins leave out 2% of the cell, where the density is under 0.001 electrons per bohr³."]}, "run_times": {"this_property": ["Our DFT code, r²SCAN+rVV10 single point with Bader charges (10 atoms, 100 k-points): 49 s on 4 vCPUs (Intel Xeon)."]}}